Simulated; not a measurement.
{"formula": "AgTa(AsO4)2", "space_group": "P-3m1", "property": "lattice thermal conductivity", "of": {"temperature_K": 300}, "method": {"name": "harmonic phonons by finite displacements in r²SCAN", "program": "Our DFT code for the forces and phonopy 4.13 for the interpolation, with our own scripts for the force constants and sums", "known_error": "In our tests of r²SCAN, 11 of 136 crystals with a measured structure had an imaginary mode, and in 7 crystals whose lowest mode was at 20i to 73i cm⁻¹, VASP's lay within 9 cm⁻¹ of it."}, "notes": ["The values leave out spin–orbit coupling.", "The remaining notes are on the crystal's structure and ground state.", "r²SCAN puts Cu's and Ag's filled d levels too high, so such a compound's gap is typically 0.8 to 1.5 eV too narrow, and can close.", "With spin–orbit coupling a gap in r²SCAN is usually too narrow, so it needn't be nearer the real one than the gap without."], "caution": "Some of these results are doubtful; see the notes after them.", "structure": {"cell": {"a": 5.405, "c": 6.601}, "sites": [["Ag", "1a", 0, 0, 0], ["Ta", "1b", 0, 0, 0.5], ["As", "2d", "1/3", "2/3", 0.2171], ["O", "2d", "1/3", "2/3", 0.971], ["O", "6i", 0.1675, 0.8325, 0.3228]], "relaxed_in": "r²SCAN", "starting_structure": "a calculated one from the Alexandria database"}, "values": {"conductivity_W_per_m_K": null}, "ground_state": {"method": "r²SCAN", "program": "our DFT code", "energy_above_hull_meV_per_atom": 75, "magnetic_order": "none"}, "notes_on_the_results": {"notes": ["No conductivity was calculated, since the Boltzmann equation needs every phonon to be real.", "There are imaginary modes at 4 of the 4 wavevectors that were calculated. The lowest calculated mode is 87i cm⁻¹ at A. It has 87% of its kinetic energy on O and 10% on Ag. O moves furthest. So the crystal would distort at 0 K, unless zero-point motion prevents it. Heat can make such a structure stable, which harmonic phonons can't show."]}, "run_times": {"this_property": ["Our DFT code, r²SCAN single point, 13 runs (12 atoms, 144 k-points): 16 to 50 s each on 4 vCPUs (Intel Xeon), summing to 8.8 min.", "Our DFT code, r²SCAN single point, 29 runs (24 atoms, 72 k-points): 12 to 51 s each on 16 vCPUs, summing to 12 min.", "Our DFT code, r²SCAN DFPT permittivity and Born charges with their ground state (12 atoms, 72 k-points, further k-points of its own for the field's response): 12 s on 16 vCPUs (AMD EPYC).", "phonopy, phonon spectrum and thermal properties from given force constants (12 atoms): 4 s on 4 vCPUs (AMD EPYC).", "phonopy, phonon density of states from given force constants (12 atoms): 3 s on 4 vCPUs (AMD EPYC).", "Together these used 3.9 vCPU-hours."]}}